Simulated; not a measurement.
{"step": "Ru(C2H5)Cp(CO)2* + H* → RuCp(CO)2* + C2H6*", "abbreviations": {"Cp": "cyclopentadienyl, C5H5"}, "face": "Ru(0001)", "about": "Part of a network of reactions for the thermal atomic layer deposition of Ru on itself. The slab was cut from the crystal at rev-vdW-DF2's lattice (a = 2.711, c = 4.276 Å), and is 6.4 Å thick, with its lowest 50% of atoms held. In rev-vdW-DF2's tests of this slab with Cl, CO and an adatom, a finer k-mesh than the energies' moved an energy of adsorption by up to 0.01 eV (0.5%), a wider cell (where the site was the same) by 0.01 eV (0.6%), and more held layers by 0.07 eV (3.3%), where the percentages are of those energies' mean size.", "method": "Plane-wave PAW DFT in our DFT code. rev-vdW-DF2 made the structures and vibrations, from starts that learned potentials proposed, and r²SCAN+rVV10, optB88-vdW and RPBE are single points on those structures. optB88-vdW is close kin to rev-vdW-DF2, so their agreement shows little, and RPBE has no dispersion, so it binds large fragments too weakly. A star marks what is adsorbed. Each fragment is alone in its cell on a clean face, where a film that grows is crowded and rough. Energies are electronic, with no zero-point energy unless they say so. The slab is Ru100, with its lowest 50 atoms held, in a cell of 1.59 nm² by 25 Å, with a dipole correction. Its k-mesh is 2×2 shifted for structures and 3×3 shifted for energies, which are extrapolated from a Gaussian smearing of 0.2 eV. Each energy had a search for lower electronic states. rev-vdW-DF2's also tested for a magnet, and the other methods have spin only where it found one. Wavenumbers are with the slab held still, so by the reduced mass the stretch of a bond to one of its atoms is too low, by up to about half where that atom is much the lighter. Reactants and products are each at their lowest found, and apart, from runs that aren't among those timed here. For a metal complex that any cycle doses, a whole silane, H2, O2, O3 and N2O, that is only among the forms in which it lands from the gas. Atoms count as bonded within 1.22 times the sum of their covalent radii plus 0.1 Å, and hollows of different stacking aren't told apart.", "search": "The learned potential PET-MAD began 18 scans and 40 guesses with the bonds half made, and refined the lowest, which it also tried at 24 other places. Another learned potential climbed from 32 copies of the lowest tops. DFT tried 3 of the lowest paths, and a lower one may exist. Moves between sites and conformers are taken to be faster than the step. One calculator jumped between all these structures, which is the likely cause of any warning on its trajectory's energy.", "known_errors": ["Against 15 barriers of small molecules on Ru, Rh, Ir and NiAl, derived from measurements (three are those of functionals that match molecular beams, one of them RPBE), the mean absolute error was 0.41 eV (46% of the mean size) in rev-vdW-DF2, 0.50 (55%) in r²SCAN+rVV10, 0.35 (39%) in optB88-vdW and 0.16 (18%) in RPBE. On average rev-vdW-DF2 put the 7 from the gas 0.56 eV (77%) too low, the 5 splittings on the surface 0.29 eV (31%) too low and the 3 recombinations 0.28 eV (22%) too high. In rev-vdW-DF2, 29 differences between them of over 0.2 eV (0.87 on average) were 58% off, and 86% had the right sign. So rev-vdW-DF2 missed our pass mark (0.2 eV and 25%, with differences under 50% off and 85% right in sign). RPBE met it. Trends between faces are barely tested. No measured case had a halogen, a precursor or a large ligand, or was on Mo or a silicide.", "In all 26 whole reactions that were checked against tabulated enthalpies (of metal halides, carbonyls and RuO₄), all four methods put the way from the gaseous precursor to the film too far uphill, by a mean 1.6 to 1.9 eV a molecule (47% to 57% of the mean size). Their spread doesn't show this error, and how it's shared among the steps is unknown.", "A random 162 steps were searched again on PET-MAD alone, about three times as hard and from another seed. In rev-vdW-DF2 its top was over 0.1 eV lower (about 14% of a typical barrier) in 24, and that much higher in 11. Only 10 of the lower ones were converged saddles that lead to the products, and those were at most 0.5 eV lower.", "As a test of the program alone, VASP made r²SCAN+rVV10 single points on the same structures for 1099 steps of smaller fragments without spin. Its barriers differed from our DFT code's by a mean 0.004 eV (0.6% of their mean size), and by at most 0.03."], "outcome": "The top is a saddle that was converged on DFT's forces, with a negative curvature along its mode. DFT relaxations from its two sides gave the structures before and after it. Those could stop at 0.05 eV/Å, so either may be a shelf and no true minimum.", "top_above_the_reactants_eV": {"rev-vdW-DF2": 1.18, "r²SCAN+rVV10": 1.27, "optB88-vdW": 1.12, "RPBE": 1.14, "range": "0.15 eV, 13% of their mean size (0.15 eV without RPBE)"}, "reaction_energy_eV": {"rev-vdW-DF2": -0.83, "r²SCAN+rVV10": -0.84, "optB88-vdW": -0.89, "RPBE": -1.25, "range": "0.42 eV, 44% of their mean size (0.06 eV without RPBE)", "signs": "agree"}, "rates": {"about": "By transition-state theory, at kT/h over the highest in free energy of the top and the two sides, with no tunnelling, diffusion or count of equivalent paths. Where two fragments meet, a constant is per site, and is to be multiplied by both coverages. The adsorbate's atoms vibrate harmonically on a rigid slab, with imaginary modes and those under 50 cm⁻¹ raised to that, which understates the entropy of what is loosely bound.", "°C": [200, 300, 400], "forward": {"rev-vdW-DF2_zero_point_change_to_the_top_eV": -0.05, "rev-vdW-DF2_prefactor_over_the_top_at_300_°C_per_s": "1.9e+13", "log10_rate_constant_per_s": {"rev-vdW-DF2": [1.2, 3.3, 4.9], "r²SCAN+rVV10": [0.1, 2.5, 4.1], "optB88-vdW": [1.8, 3.8, 5.3], "RPBE": [1.6, 3.7, 5.1], "range": [1.7, 1.3, 1.2], "range_without_RPBE": [1.7, 1.3, 1.2]}}, "backward": {"rev-vdW-DF2_zero_point_change_to_the_top_eV": -0.11, "rev-vdW-DF2_prefactor_over_the_top_at_300_°C_per_s": "8.9e+10", "log10_rate_constant_per_s": {"rev-vdW-DF2": [-9.3, -5.8, -3.3], "r²SCAN+rVV10": [-10.5, -6.7, -4.1], "optB88-vdW": [-9.3, -5.8, -3.3], "RPBE": [-13.4, -9.1, -6.2], "range": [4.1, 3.3, 2.9], "range_without_RPBE": [1.2, 0.9, 0.8]}}}, "in_rev-vdW-DF2": {"apart": {"Ru(C2H5)Cp(CO)2*": "Ru to 3 Ru; C to 3 Ru (×2); O to 1 Ru (×2)", "H*": "H to 3 Ru", "RuCp(CO)2*": "Ru to 3 Ru; C to 3 Ru (×2); O to 1 Ru (×2)", "C2H6*": "no bond to the slab"}, "along_the_path": {"before": {"eV_against_the_top_on_the_structures_mesh": -0.92, "parting_Ru1–C2_Å": 2.23, "forming_C2–H23_Å": 2.79, "bonded": "Ru to 2 Ru; C to 3 Ru; O to 1 Ru; C to 1 Ru; H to 3 Ru"}, "top": {"eV_against_the_top_on_the_structures_mesh": 0.0, "parting_Ru1–C2_Å": 2.32, "forming_C2–H23_Å": 1.64, "bonded": "Ru to 3 Ru; C to 3 Ru; O to 1 Ru (×2); C to 1 Ru; H to 1 Ru"}, "after": {"eV_against_the_top_on_the_structures_mesh": -1.76, "parting_Ru1–C2_Å": 4.46, "forming_C2–H23_Å": 1.1, "bonded": "Ru to 3 Ru; C to 3 Ru; O to 1 Ru; C to 1 Ru"}}, "at_the_top": {"bonds_to_the_slab_Å": {"Ru1–Ru(s)": [2.75, 2.96, 3.08], "C19–Ru(s)": [2.08, 2.09, 2.19], "O20–Ru(s)": [2.19], "C21–Ru(s)": [1.95], "O22–Ru(s)": [2.34], "H23–Ru(s)": [1.91]}, "own_bonds_Å": {"Ru1–C2": 2.32, "C2–C5": 1.51, "Ru1–C9": 2.34, "Ru1–C11": 2.34, "C9–C11": 1.43, "Ru1–C13": 2.27, "C11–C13": 1.43, "Ru1–C15": 2.21, "C13–C15": 1.42, "Ru1–C17": 2.26, "C9–C17": 1.42, "C15–C17": 1.45, "Ru1–C19": 2.21, "C19–O20": 1.27, "Ru1–C21": 2.06, "C21–O22": 1.23, "Ru1–H23": 1.76}, "bader_charge_e": -0.72, "bader_charges_e": {"Ru1": 0.68, "C2": -0.12, "C5": 0.03, "C9": -0.06, "C11": -0.1, "C13": -0.08, "C15": -0.1, "C17": -0.1, "C19": 0.31, "O20": -1.05, "C21": 0.56, "O22": -1.11}, "work_function_eV": {"clean": 5.29, "with_it": 4.3}, "d_band_centre_of_the_bonded_atoms_when_clean_eV": -1.46, "largest_move_of_a_slab_atom_Å": 0.15, "wavenumbers_cm-1": "573i 42 54 65 69 99 108 127 141 157 174 227 240 259 266 287 292 313 315 337 353 380 394 407 443 560 564 576 707 770 802 810 811 837 838 904 916 928 960 984 1000 1035 1039 1046 1108 1149 1191 1240 1319 1334 1337 1344 1362 1403 1410 1414 1420 1456 1520 2854 2944 2957 3009 3036 3063 3137 3141 3150 3157", "structure_Å": "Ru1 0.00 0.00 2.54; C2 -2.10 0.45 3.41; H3 -1.73 0.81 4.37; H4 -2.61 1.31 2.94; C5 -3.02 -0.74 3.55; H6 -3.91 -0.46 4.14; H7 -2.53 -1.59 4.05; H8 -3.38 -1.10 2.57; C9 1.88 0.91 3.60; H10 2.38 1.80 3.23; C11 2.19 -0.43 3.22; H12 3.01 -0.73 2.57; C13 1.28 -1.30 3.88; H14 1.26 -2.39 3.79; C15 0.39 -0.51 4.66; H16 -0.41 -0.89 5.29; C17 0.76 0.88 4.47; H18 0.29 1.74 4.93; C19 0.12 1.91 1.44; O20 0.11 2.97 2.12; C21 -0.58 -1.83 1.79; O22 -1.04 -2.87 2.25; H23 -1.59 0.35 1.86; Ru(s) 0.10 -1.22 0.07; Ru(s) -1.31 1.13 0.14; Ru(s) 1.50 1.12 0.09; Ru(s) 0.09 3.57 0.02; Ru(s) -1.26 -3.57 0.03"}}, "notes": ["Whatever has over nine atoms other than H is in a wider cell than the rest. Each energy is taken against its own cell's clean slab."], "run_times": ["a search for a fragment's poses with the learned potential PET-MAD (122 atoms): 853 s on 16 vCPUs (AMD EPYC).", "a search for a step's saddles with the learned potential PET-MAD (123 atoms): 2,976 s on 16 vCPUs (AMD EPYC).", "rev-vdW-DF2 search for a saddle and its ends in our DFT code, with the learned potential PET-MAD choosing the steps (123 atoms): 4,838 s on 16 vCPUs (AMD EPYC).", "rev-vdW-DF2 relaxation of a slab in our DFT code (100 atoms): 82 s on 16 vCPUs (AMD EPYC).", "rev-vdW-DF2 single point on a slab in our DFT code, with a search for lower electronic states, 2 runs (100 atoms): 47 to 779 s each on 16 vCPUs (AMD EPYC).", "r²SCAN+rVV10 single point on a slab in our DFT code, with a search for lower electronic states, 2 runs (100 to 123 atoms): 266 to 498 s each on 16 vCPUs (AMD EPYC).", "optB88-vdW single point on a slab in our DFT code, with a search for lower electronic states, 2 runs (100 to 123 atoms): 78 to 124 s each on 16 vCPUs (AMD EPYC).", "RPBE single point on a slab in our DFT code, with a search for lower electronic states, 2 runs (100 to 123 atoms): 54 to 106 s each on 16 vCPUs (AMD EPYC).", "searches for saddles and their ends with a learned potential, and not DFT (123 atoms): 40 s on one shared H100.", "a run of our DFT code that needed more memory (123 atoms): 1,023 s on 16 vCPUs (AMD EPYC).", "rev-vdW-DF2 single point on a slab in our DFT code, with a search for lower electronic states (123 atoms): 404 s on 32 vCPUs (AMD EPYC).", "rev-vdW-DF2 force constants of an adsorbate by finite differences in our DFT code, 4 runs (123 atoms): 1,014 to 1,633 s each on 16 vCPUs (AMD EPYC)."]}